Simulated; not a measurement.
{"formula": "MgGeO3", "space_group": "Pbca", "property": "point defect", "of": {"defect": "interstitial Mg"}, "method": {"name": "HSE06 supercell at one k-point, with the atoms held where r²SCAN left them after a search in PBEsol, and corrected for its size", "program": "VASP 6.6.1, with our DFT code for the band gap and the permittivities, and pydefect 0.10.1 for the correction", "known_error": "This sort of defect wasn't checked systematically, but donors' levels deeper than 0.1 eV were 0.3 eV from measured ones on average, and anion vacancies' 0.5 eV."}, "notes": ["Charges from +2 to 0 were calculated, in a supercell of 160 atoms whose images lie 10.4 Å apart. There, at one mean-value k-point, away from Γ, VASP relaxed seven defect structures with PBEsol, and then, with r²SCAN, the best at each charge that the defect held. A relaxation stops, often at its first step in the second functional, once it is predicted to gain under 4 meV more in the first or 8 meV in the second, and that gain is counted. One that runs out of steps may have up to 50 meV left. The size correction (after Kumagai and Oba) uses a static permittivity of 7.6 to 8.0 by axis.", "Only its likeliest places were calculated, so a lower one may have been missed. Only the nearest neighbours are listed, so longer bonds may be left out.", "The remaining notes are on the crystal's structure and ground state.", "A real form can lie above another if it is made at high pressure or temperature. DFT can also misrank two forms, as r²SCAN puts rutile above anatase, and hcp Co above bcc.", "The gap in r²SCAN is typically 20 to 30% too narrow, by our tests."], "caution": "Some of these results are doubtful; see the notes after them.", "values": {"host_band_gap_eV": 4.99, "stable_charges": null, "transition_levels": [{"charges": "+2/0", "above_valence_band_eV": null, "below_conduction_band_eV": null}]}, "structure": {"cell": {"a": 5.344, "b": 18.852, "c": 8.947}, "sites": [["Mg", "8c", 0.1506, 0.1233, 0.1569], ["Mg", "8c", 0.1583, 0.1222, 0.5115], ["Ge", "8c", 0.0406, 0.7293, 0.6547], ["Ge", "8c", 0.1939, 0.0278, 0.8398], ["O", "8c", 0.0195, 0.6791, 0.1596], ["O", "8c", 0.0335, 0.6871, 0.4853], ["O", "8c", 0.1283, 0.5557, 0.678], ["O", "8c", 0.1616, 0.1931, 0.7085], ["O", "8c", 0.1696, 0.5696, 0.988], ["O", "8c", 0.184, 0.5647, 0.3379]], "relaxed_in": "r²SCAN", "starting_structure": "a calculated one from the Materials Project"}, "ground_state": {"method": "r²SCAN", "program": "our DFT code", "energy_above_hull_meV_per_atom": 6, "magnetic_order": "none"}, "notes_on_the_results": {"notes": ["VASP then ran HSE06 on three of the defect's structures and on the perfect cell, with the atoms held. Those are the states that were stable in r²SCAN or might become so, and the hybrid hasn't tested any other charge. The valence-band top is the perfect cell's highest level, moved by r²SCAN's step from its k-point to the true top, and the gap of 5.0 eV is HSE06's by our DFT code.", "As the Fermi level rises through the gap, the defect's charge seems to go from +2 to 0. (+2/0) isn't settled: at a charge of +1, the study in r²SCAN, with self-interaction taken out, traps its electron, and the hybrid binds it less than that study does, and by under 0.6 eV if at all, on a structure from that study. Whatever that state's energy, the charges +2 and 0 cross 4.08 eV above the valence-band top and 0.92 eV below the conduction-band bottom. The charge of 0 may not be stable at all, since the state at a charge of +1 may lie lower. No negative state was found to be stable in the gap.", "Counting from the valence-band top, the study from r²SCAN's energies, in the same gap, has (+2/+1) at 3.88 eV; (+1/0) unsettled at 4.14 eV. That study's energy at a charge of +1 isn't plain r²SCAN's, whose self-interaction tends to spread a carrier. The trapped electron's energy is taken from its orbital, as calculated in the same structure without that carrier. Not all of that study's levels are settled.", "At a charge of +2, it has 6 O at 2.04 to 2.17 Å. At a charge of 0, it has 5 O at 1.92 to 2.16 Å, and one Ge atom has moved 1.2 Å away from it.", "With self-interaction taken out, the study in r²SCAN traps an electron 1.12 eV from the conduction-band bottom, at a charge of +1. Methods can differ by half an eV or more on such a carrier, even on one structure.", "No run was made at a negative charge, since the search stops where PBEsol shows no level of the defect's own for more electrons, so such a state isn't ruled out.", "These further numbers aren't settled. A state at a charge of +1 isn't counted, since a carrier is bound less than in r²SCAN with its self-interaction taken out. If it is counted, then by HSE06's own states, at +2, +1 and 0, the metastable (+2/+1) lies 0.43 eV below the conduction-band bottom.", "HSE06 often makes so wide a gap too narrow, by a few tenths of an eV or, in the widest, by over 2 eV, so levels may lie further from one edge or both than is given, and one just inside the true gap may be missed.", "The remaining notes are on the crystal's structure and ground state.", "The crystal lies 6 meV per atom above another structure of this formula, a measured one (COD 9000963) in space group C2/c."]}, "run_times": {"this_property": ["Our DFT code, r²SCAN single point (80 atoms, 12 k-points): 13 s on 16 vCPUs (AMD EPYC).", "Our DFT code, HSE06 single point (80 atoms, 8 k-points): 3.9 min on 32 vCPUs (AMD EPYC).", "Our DFT code, r²SCAN single point with band energies (80 atoms, 24 k-points, bands at 4 k-points): 32 s on 16 vCPUs (AMD EPYC).", "Our DFT code, r²SCAN DFPT Γ-point phonons, permittivity and Born charges with their ground state (80 atoms, 12 k-points, further k-points of its own for the field's response): 18 min on 16 vCPUs (Intel Xeon).", "pydefect, finite-size charge corrections, 16 runs: 2 to 5 s each on 4 vCPUs, summing to 52 s.", "Its runs, timed or not, include those on the perfect crystal, and the semilocal search for the defect's structures."]}}